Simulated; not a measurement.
{"formula": "CdMoPoO6", "space_group": "P-42_1m", "property": "spin–orbit splittings at the band edges", "method": {"name": "r²SCAN with spin–orbit coupling", "program": "dft", "known_error": "In our tests on 11 semiconductors with no atom heavier than tellurium, r²SCAN's split-off energies were typically 5% under the measured ones (in Carrier and Wei, arXiv:cond-mat/0403409), while its gaps are usually too narrow, and its spin splittings have had only one test against measurement (Sakano et al., arXiv:1205.3005)."}, "notes": ["The bands, and so the gap, were made self-consistent with spin–orbit coupling, with no atom moved.", "Coordinates of k are in the reciprocal axes of the conventional cell.", "The remaining notes are on the crystal's structure and ground state.", "Nearly all the compounds of Po from which the hull is built are copies of like elements' compounds, so a missing competing phase is likelier than usual.", "In a wide-gap oxide of Ti, V, Nb, Ta, Mo or W, the gap in r²SCAN+rVV10 is typically 0 to 15% below the measured edge of absorption, by our tests.", "With spin–orbit coupling a gap in r²SCAN+rVV10 is usually too narrow, so it needn't be nearer the real one than the gap without."], "structure": {"cell": {"a": 5.325, "c": 8.84}, "sites": [["Cd", "2a", 0, 0, 0], ["Mo", "2c", 0, 0.5, 0.3145], ["Po", "2c", 0, 0.5, 0.7234], ["O", "4e", 0.1794, 0.6794, 0.4374], ["O", "4e", 0.2871, 0.7871, 0.7861], ["O", "4e", 0.2968, 0.7968, 0.129]], "relaxed_in": "r²SCAN+rVV10", "starting_structure": "a guess, made by putting other elements into another crystal's structure, with its cell estimated from like compounds, by learned potentials and a fit to DFT's volumes"}, "values": {"r²SCAN_gap_without_the_coupling_eV": 3.17, "r²SCAN_gap_with_the_coupling_eV": 3.05, "valence_top_at": "Γ", "conduction_bottom_at": "near k = (0.46, 0, 0.5)", "valence_spin_splitting_meV": 0, "valence_spin_splitting_coefficient_α_eV_Å": "under 0.05", "conduction_spin_splitting_meV": 39, "conduction_spin_splitting_coefficient_α_eV_Å": 0.41}, "ground_state": {"method": "r²SCAN+rVV10", "program": "dft", "energy_above_hull_meV_per_atom": 18, "magnetic_order": "none"}, "notes_on_the_results": {"notes": ["Without the coupling, neither edge is a threefold level that lies clear of the other bands, so no split-off energy is given.", "Spins at the valence edge: the band's two branches lie within 1 meV of each other. Near Γ they have no splitting that is linear in k, or one with a coefficient under 0.05 eV Å. The fit gives about 0.016, which is too small to be resolved here.", "Spins at the conduction edge: the band's two branches lie 39 meV apart. The edge lies 0.049 Å⁻¹ from R, where time reversal makes them meet, and 10 meV lower than the band there. Near R they part by 2αk, with a linear coefficient α of 0.41 eV Å along [1 0 0] and next to nothing across it. The spins keep mostly to one axis, along [1 0 0]. Their component along it makes up 100% of their squared length, with each direction of k weighted by its splitting squared. The points that are equivalent to it, or nearly, have other axes, and over them all the share is 50%. Rashba's pattern makes up 0% of the spins' squared length, with the same weights."]}, "run_times": {"this_property": ["r²SCAN single point, 2 runs (18 atoms): 19 s (36 k-points) and 49 s (150 k-points) on 4 vCPUs (Intel Xeon).", "r²SCAN single point with band energies, 3 runs (18 atoms, 36 k-points): from 46 s (bands at 18 k-points) to 80 s (bands at 45 k-points) on 4 vCPUs (Intel Xeon), summing to 3.2 min.", "r²SCAN+SOC single point with band energies (18 atoms, 36 k-points, with a search for the band edges over many further k-points): 12 min on 16 vCPUs (Intel Xeon).", "Together these used 3.5 vCPU-hours."]}}